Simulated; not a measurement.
{"formula": "Ag2ZnSiS4", "space_group": "Pmn2_1", "property": "Seebeck coefficient against doping and temperature", "of": {"carriers": "electrons"}, "method": {"name": "Boltzmann equation at a constant relaxation time, on HSE06's bands with spin–orbit coupling, as our own script fitted them to its levels and r²SCAN's", "program": "The DFT code and BoltzTraP2 26.3.1", "known_error": "In our only tests with gaps over 1 eV in r²SCAN, on three oxides and TiCoSb, whose gaps reach 2.2 eV, it fell short of all 14 measured coefficients, typically by a third."}, "notes": ["BoltzTraP2 interpolated the bands from 156 k-points that symmetry leaves distinct, and misses further points near the edges by about 1 meV.", "Each mass is that of one parabolic band with as many electrons and the same conductivity or Seebeck coefficient.", "The values without an axis are for grains of all orientations side by side.", "While one sign of carrier conducts, the coefficient depends on how the relaxation time changes with energy, and not on its length. The second set of values has scattering in proportion to the density of states, which in doped crystals missed measurements by more, nearly always falling short, and sometimes had the wrong sign.", "The highest power factor is sought among the dopings of 10¹⁷ to 10²¹ per cm³ that give the coefficient the carriers' own sign, and leave the Fermi level within 0.5 eV of the gap.", "Doping only moves the Fermi level in the static crystal's bands, which is crude at 10²¹ per cm³. Phonon drag and polarons are left out, and whether the crystal can be so doped or so heated isn't calculated.", "The remaining notes are on the crystal's structure and ground state.", "r²SCAN puts Cu's and Ag's filled d levels too high, so such a compound's gap is typically 0.6 to 1.1 eV too narrow, and can close."], "caution": "Some of these results are doubtful; see the notes after them.", "values": {"net_doping_per_cm3": [1e+18, 1e+19, 1e+20, 1e+21], "seebeck_coefficient_microvolt_per_K": {"300 K": [-308, -132, -35, null], "600 K": [-399, -209, -69, null], "900 K": [-454, -260, -101, null]}, "seebeck_coefficient_with_scattering_by_density_of_states_microvolt_per_K": {"300 K": [-258, -94, -16, null], "600 K": [-346, -161, -34, null], "900 K": [-397, -206, -52, null]}, "seebeck_coefficient_by_axis_microvolt_per_K": {"a": {"300 K": [-309, -132, -37, null], "600 K": [-400, -210, -73, null], "900 K": [-457, -264, -108, null]}, "b": {"300 K": [-308, -132, -35, null], "600 K": [-399, -209, -70, null], "900 K": [-454, -261, -101, null]}, "c": {"300 K": [-308, -131, -34, null], "600 K": [-397, -207, -66, null], "900 K": [-450, -256, -94, null]}}, "conductivity_over_relaxation_time_1e18_per_ohm_m_s": {"300 K": [0.12, 1.1, 9.5, null], "600 K": [0.11, 1.1, 9.3, null], "900 K": [0.1, 1.0, 9.0, null]}, "conductivity_over_relaxation_time_by_axis_1e18_per_ohm_m_s": {"a": {"300 K": [0.12, 1.2, 10, null], "600 K": [0.11, 1.1, 9.9, null], "900 K": [0.11, 1.1, 9.6, null]}, "b": {"300 K": [0.11, 1.1, 9.3, null], "600 K": [0.11, 1.1, 9.1, null], "900 K": [0.1, 1.0, 8.8, null]}, "c": {"300 K": [0.12, 1.1, 9.1, null], "600 K": [0.11, 1.1, 8.9, null], "900 K": [0.1, 1.0, 8.4, null]}}, "fermi_level_above_the_conduction_band_bottom_eV": {"300 K": [-0.02, 0.06, 0.3, null], "600 K": [-0.11, 0.03, 0.29, null], "900 K": [-0.22, -0.02, 0.27, null]}, "conductivity_mass_in_electron_masses": {"300 K": [0.24, 0.25, 0.3, null], "600 K": [0.26, 0.26, 0.3, null], "900 K": [0.27, 0.28, 0.31, null]}, "seebeck_mass_in_electron_masses": {"300 K": [0.23, 0.24, 0.25, null], "600 K": [0.24, 0.24, 0.26, null], "900 K": [0.24, 0.25, 0.26, null]}, "highest_power_factor_over_relaxation_time_1e10_W_per_m_K2_s": {"300 K": 2.0, "600 K": 5.3, "900 K": 9.6}, "doping_at_that_power_factor_per_cm3": {"300 K": 9e+18, "600 K": 3e+19, "900 K": 5e+19}, "seebeck_coefficient_at_that_power_factor_microvolt_per_K": {"300 K": -137, "600 K": -135, "900 K": -136}, "gap_of_these_bands_eV": 2.54}, "structure": {"cell": {"a": 7.321, "b": 7.045, "c": 6.444}, "sites": [["Ag", "4b", 0.2395, 0.1662, 0], ["Zn", "2a", 0, 0.3614, 0.4809], ["Si", "2a", 0, 0.6637, 0.9849], ["S", "2a", 0, 0.3909, 0.8452], ["S", "2a", 0, 0.6522, 0.3152], ["S", "4b", 0.2387, 0.8196, 0.8904]], "relaxed_in": "r²SCAN", "starting_structure": "a calculated one from the Open Quantum Materials Database"}, "ground_state": {"method": "r²SCAN", "program": "dft", "energy_above_hull_meV_per_atom": 14, "magnetic_order": "none"}, "notes_on_the_results": {"notes": ["The bands are r²SCAN's, corrected by a fit to HSE06's own levels at 38 k-points. Near the edges the fit misses a point that is left out of it by about 2 meV, on average.", "The bands have a gap of 2.54 eV, against a gap of 1.85 eV in r²SCAN with spin–orbit coupling.", "Within 0.3 eV of their bottom, the conduction bands have minima at Γ (one valley).", "A null Seebeck coefficient at one doping is where the Fermi level would lie over 0.5 eV beyond the gap, which wasn't calculated.", "The remaining notes are on the crystal's structure and ground state.", "The crystal lies 14 meV per atom above another structure of this formula, one from the Materials Project in space group Pc."]}, "run_times": {"this_property": ["r²SCAN+SOC single point with band energies, 5 runs (16 atoms, 36 k-points): from 18 s (bands at 8 k-points) to 66 s (bands at 92 k-points) on 16 vCPUs (AMD EPYC), summing to 3.0 min.", "Gaussian-process model of a hybrid's correction to the bands, 3 runs: 1 to 2 s each on 4 vCPUs, summing to 5 s.", "HSE06+SOC single point with band energies, 5 runs (16 atoms, 3×3×3 k-mesh, bands at 6 k-points, light settings): 1.8 to 2.1 min each on 32 vCPUs (AMD EPYC), summing to 9.7 min.", "BoltzTraP2, band interpolation and Boltzmann transport (16 atoms, 20 bands, 156 irreducible k-points): 8 s on 4 vCPUs (AMD EPYC).", "BoltzTraP2, band interpolation and search for valleys (16 atoms, 20 bands, 156 irreducible k-points): 3 s on 4 vCPUs (AMD EPYC).", "Together these used 6.0 vCPU-hours."]}}